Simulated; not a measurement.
{"formula": "K3Sr3AlP4", "space_group": "P6_3mc", "property": "relaxed structure and formation energy", "method": {"name": "r²SCAN+rVV10", "program": "dft"}, "notes": ["A learned potential took the relaxation's first steps, and DFT finished it. No distortion of lower symmetry was looked for, except any that an order of spins or orbitals brings, so the crystal may be unstable against one.", "The hull is built from a list of measured and predicted phases of these elements, in the same method. Most of those were relaxed by a learned potential and then loosely by DFT, which in a few left the potential's cell as it was.", "A label such as P1 counts that element's sites, in the structure's order.", "Our list of phases has no other structure of this formula, so none was compared.", "The gap in r²SCAN+rVV10 is typically 20 to 30% too narrow, by our tests."], "values": {"formation_energy_eV_per_atom": -0.976, "energy_above_hull_meV_per_atom": 0, "cohesive_energy_eV_per_atom": 3.39, "band_gap_eV": 1.35, "gap_is_direct": true, "least_direct_gap_eV": 1.35, "density_g_per_cm3": 2.81, "volume_Å3_per_atom": 28.54, "magnetic_order": "none", "dimensions_of_bonding": 3, "is_polar": true, "nearest_neighbours_Å": {"Al–P": 2.4, "Sr–P": 3.1, "K–P": 3.13}, "neighbours": {"K": "4 P (2 at 3.13, 1 at 3.21 and 1 at 3.42 Å) [KP₄, with angles of 74, 100, 106 and 146°]", "Sr": "6 P at 3.10 to 3.67 Å, 1 Al at 3.42 Å and 2 K at 3.61 Å [SrP₆ octahedron, uneven bonds, angles 68 to 103°]", "Al": "4 P (3 at 2.40 and 1 at 2.47 Å) [AlP₄ tetrahedron]", "P1": "1 Al at 2.47 Å, 6 Sr (3 at 3.20 and 3 at 3.67 Å) and 3 K at 3.42 Å", "P2": "1 Al at 2.40 Å, 4 Sr (2 at 3.10 and 2 at 3.37 Å) and 3 K (2 at 3.13 and 1 at 3.21 Å)"}, "shortest_distances_of_other_pairs_Å": {"Sr–Sr": 3.8}, "lowest_mixture_of_other_formulas": [{"formula": "Sr3AlP3", "space_group": "Cmce", "share_of_atoms": 0.424, "formation_energy_eV_per_atom": -1.263, "structure_is_by_analogy": true}, {"formula": "K6AlP3", "space_group": "P2_1/m", "share_of_atoms": 0.303, "formation_energy_eV_per_atom": -0.549, "structure_is_by_analogy": true}, {"formula": "KSrP", "space_group": "Pnma", "share_of_atoms": 0.273, "formation_energy_eV_per_atom": -0.93, "structure_is_from": "OQMD"}], "energy_above_that_mixture_meV_per_atom": -21}, "structure": {"cell": {"a": 9.904, "c": 7.391}, "sites": [["K", "6c", 0.1347, 0.8653, 0], ["Sr", "6c", 0.4738, 0.5262, 0.3201], ["Al", "2b", "1/3", "2/3", 0.7009], ["P", "2b", "1/3", "2/3", 0.0352], ["P", "6c", 0.2013, 0.7987, 0.5945]], "relaxed_in": "r²SCAN+rVV10", "before_relaxation": {"source": "a guess, made by putting other elements into another crystal's structure, and relaxing or resizing it with learned potentials", "space_group": "P6_3mc", "cell": {"a": 9.97, "c": 7.372}, "sites": [["K", "6c", 0.1337, 0.8663, 0], ["Sr", "6c", 0.4733, 0.5267, 0.3148], ["Al", "2b", "1/3", "2/3", 0.6972], ["P", "2b", "1/3", "2/3", 0.0321], ["P", "6c", 0.2021, 0.7979, 0.5899]]}}, "notes_on_the_results": {"notes": ["Through its 6 P, Sr shares faces with 2 Sr and 1 Al, edges with 4 Sr and 1 Al, and corners with 8 Sr (Sr–P–Sr 129 to 147°) and 1 Al. Through its 4 P, Al shares faces with 3 Sr, edges with 3 Sr, and corners with 3 Sr. That count leaves out K.", "The formation energy is relative to bcc K, fcc Sr (ferromagnetic in r²SCAN+rVV10, unlike the real metal; the moments lower that metal by about 8 meV per Sr atom), fcc Al and black P (measured enthalpies usually start from red P or else from white P, which lies higher).", "The relaxed crystal is itself among the listed phases, one built by analogy with a form of Na₃Sr₃AlP₄.", "No moments survive from a start with parallel spins.", "The band gap is direct, at Γ."], "on_the_method": {"known_error": "On compounds with a large volume per atom in our tests, it missed measured formation enthalpies by 0.06 eV per atom and volumes by 1.7% on average. Its competing phases and elements may have used any of our builds. Put on one zero, their energies agreed within 0.13 meV per atom in nine of ten, but about one magnetic run in fifty ended in another state."}}, "run_times": {"relaxation_and_ground_state": ["The learned potential PET-MAD, first guess at the structure, which DFT may not use (22 atoms): 13 s on 4 vCPUs (AMD EPYC).", "r²SCAN+rVV10 single point (22 atoms, 3×3×3 k-mesh, spin-polarised): 48 s on 4 vCPUs (Intel Xeon).", "r²SCAN+rVV10 single point (22 atoms, 80 k-points): 8 s on 16 vCPUs (AMD EPYC).", "r²SCAN+rVV10 relaxation (22 atoms, 3×3×3 k-mesh, 5 steps): 9 s on 16 vCPUs (AMD EPYC).", "r²SCAN+rVV10 single point with band energies (22 atoms, 3×3×3 k-mesh, bands at 40 k-points): 24 s on 16 vCPUs (Intel Xeon).", "r²SCAN+rVV10 single point with band energies (22 atoms, 3×3×3 k-mesh, bands at 3 k-points): 26 s on 4 vCPUs (Intel Xeon).", "Together these used 17 vCPU-minutes."]}}